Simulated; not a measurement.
{"formula": "MgTiZn4", "space_group": "Pmmm", "property": "orbital make-up of the electronic states", "method": {"name": "r²SCAN, with Löwdin's projections of the states", "program": "our DFT code", "known_error": "In our tests on 61 crystals, our DFT code and VASP agreed within 0.05 eV on a centre and 1 point on a share nine times in ten, but another choice of orbitals often changes a share by 10 to 60% of itself, and typically moves a centre by 0.1 eV, or by 0.3 for an early metal's d and 0.7 for a metal's p."}, "notes": ["Our DFT code projects the states on free atoms' orbitals, made orthogonal by Löwdin's method, and our own script averages over energy, so counts and shares are approximate.", "A shell's centre is the mean energy of the middle 80% of its filled states, over all its element's atoms, and its marks are the means around their 10% and 90% points. Its count includes its share of the bonds, so a formally empty shell has one too.", "In our tests against measurement (in arXiv:1505.05245 and arXiv:2007.11150), r²SCAN put the d states of Zn and Cd 1.6 to 3.2 eV too high.", "Energies are from the Fermi level, and states are counted down to −17 eV. A shell may have gaps between its marks, so its centre is a mean and needn't be a level. Weight in a distant band can pull a mark far out, and the centre too.", "Densities of states are of both spins, and are converged to about 5%, except beside narrow peaks and in dips. Those at the Fermi level are averaged over about 0.1 eV, so beside a steep edge they take in its tail.", "The remaining notes are on the crystal's structure and ground state.", "r²SCAN can give a metal moments that are too large, or that the real one lacks, and can choose the wrong order."], "caution": "Some of these results are doubtful; see the notes after them.", "values": {"filled_shells": {"Ti 3d": {"electrons_per_atom": 3.3, "centre_eV": -1.56, "lower_mark_eV": -4.7, "upper_mark_eV": -0.4}, "Zn 3d": {"electrons_per_atom": 10.0, "centre_eV": -7.71, "lower_mark_eV": -8.2, "upper_mark_eV": -7.2}}, "states_at_the_fermi_level_per_eV_per_atom": 0.3, "mean_states_per_eV_per_atom_in_ranges_from_the_fermi_level": {"−1.5 to 0 eV": 0.43, "−0.3 to 0 eV": 0.3, "0 to 0.3 eV": 0.38, "0 to 1.5 eV": 0.53}, "shares_at_the_fermi_level_percent": {"Ti 3d": 50, "Zn 3d": 2, "the rest": 48}, "states_at_the_fermi_level_per_eV_per_atom_of_its_element": {"Ti 3d": 0.9, "Zn 3d": 0.008}}, "structure": {"cell": {"a": 2.908, "b": 4.291, "c": 7.486}, "sites": [["Mg", "1a", 0, 0, 0], ["Ti", "1g", 0, 0.5, 0.5], ["Zn", "2s", 0.5, 0, 0.3377], ["Zn", "2t", 0.5, 0.5, 0.1699]], "relaxed_in": "r²SCAN", "starting_structure": "a calculated one from the Alexandria database"}, "ground_state": {"method": "r²SCAN", "program": "our DFT code", "energy_above_hull_meV_per_atom": 50, "magnetic_order": "antiferromagnetic"}, "notes_on_the_results": {"notes": ["Within 1.5 eV of the Fermi level the density of states, per eV and atom and averaged over about 0.1 eV, is highest (0.73) at +1.00 eV. Within 1.5 eV of the Fermi level it is lowest (0.29) at −0.35 eV.", "The rest of the states lies in shells that aren't named, such as most elements' outer s, or in no orbital, as between the atoms. At the Fermi level it is so large that the named shells are a poor description. Most metals' empty p shells aren't projected on, so their neighbours' counts and shares take in part of that weight."]}, "run_times": {"this_property": ["Our DFT code, r²SCAN single point with density of states (12 atoms, 240 k-points, 1,656-point k-mesh for the density of states, spin-polarised): 43 s on 16 vCPUs (AMD EPYC)."]}}